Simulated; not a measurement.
{"series": "Knocking the modifier's own atom off bare Si(100), with buckled dimers (p(2×2)), along the normal (4 in the cell, or 3.4 per nm²)", "what_changes": "the modifier, and with it the site", "about": "These values are gathered from the members' own records, and the series may have further members that aren't given here. A pair of members is compared in the methods that have both. The methods disagree on it if two put it in opposite orders, each by more than any stated margin, and it's otherwise too close to tell if one is within that margin. Signs are counted likewise. A percentage is null where the mean size is within the margin. Agreement between methods doesn't show that they're right.", "quantities": [{"quantity": "the least kick that takes it off, in eV", "methods_and_checks": ["Molecular dynamics in r²SCAN in VASP, on few k-points, with each threshold found to within 3%. Where surfaces are compared, each has one site, chosen for its few bonds to the host, and beside a foreign atom if any is. It needn't be the easiest site. A group's atoms all get the same velocity, and the threshold for a recoil of just one of them could be quite different. A sample was searched again in other functionals. Three thresholds in r²SCAN were checked against electron-beam damage. A threshold's largest part is the energy to free an atom, which was checked by 24 elements' cohesive energies, without zero-point or spin–orbit terms. In r²SCAN those are a mean of 0.36 eV (6%) off, and the differences between elements 0.51 eV (25%), of which 94% have the right sign. The three thresholds meet the marks that were set beforehand, but those differences miss theirs, of 20%, so a comparison between elemental solids is rough."], "members": [{"member": "added Br: Br from atom 72, with 1 bond to Si", "r²SCAN": 4.74}, {"member": "added Cl: Cl from atom 72, with 1 bond to Si", "r²SCAN": 5.05}, {"member": "added F: F from atom 72, with 1 bond to Si", "r²SCAN": 6.74}, {"member": "added H: H from atom 72, with 1 bond to Si", "r²SCAN": 3.6}]}, {"quantity": "the frozen removal energy, in eV", "methods_and_checks": ["In VASP, on few k-points. The energy to take the kicked atoms far away with every atom frozen, theirs and the slab's, as single points on the r²SCAN structure. The slab and the free atoms are each neutral, and each the lowest that a few starting spins led to. The other methods start from r²SCAN's electronic states, and only rVV10 has long-range dispersion. Nothing relaxes, so it's more than a desorption energy. It can't be measured."], "members": [{"member": "added Br: Br from atom 72, with 1 bond to Si", "r²SCAN": 3.62, "r²SCAN+rVV10": 3.75, "PBEsol": 3.8, "RPBE": 3.25, "HSE06": 3.56}, {"member": "added Cl: Cl from atom 72, with 1 bond to Si", "r²SCAN": 4.07, "r²SCAN+rVV10": 4.17, "PBEsol": 4.33, "RPBE": 3.82, "HSE06": 4.09}, {"member": "added F: F from atom 72, with 1 bond to Si", "r²SCAN": 5.75, "r²SCAN+rVV10": 5.78, "PBEsol": 6.11, "RPBE": 5.52, "HSE06": 5.65}, {"member": "added H: H from atom 72, with 1 bond to Si", "r²SCAN": 3.5, "r²SCAN+rVV10": 3.51, "PBEsol": 3.49, "RPBE": 3.34, "HSE06": 3.49}], "agreement": {"margin": 0.1, "all methods": {"on_each_member's_sign": {"agree": 4, "disagree": 0}, "on_each_pair's_order": {"agree": 5, "disagree": 0, "too_close_to_tell": 1}}, "r²SCAN+rVV10 against r²SCAN": {"on_each_member's_sign": {"agree": 4, "disagree": 0}, "on_each_pair's_order": {"agree": 6, "disagree": 0}, "mean_difference": 0.0675, "mean_absolute_difference_as_percent_of_the_mean_size": 1.6, "mean_absolute_difference_in_changes_between_members_as_percent_of_their_mean_size": 6.0}, "PBEsol against r²SCAN": {"on_each_member's_sign": {"agree": 4, "disagree": 0}, "on_each_pair's_order": {"agree": 6, "disagree": 0}, "mean_difference": 0.198, "mean_absolute_difference_as_percent_of_the_mean_size": 4.8, "mean_absolute_difference_in_changes_between_members_as_percent_of_their_mean_size": 16.5}, "RPBE against r²SCAN": {"on_each_member's_sign": {"agree": 4, "disagree": 0}, "on_each_pair's_order": {"agree": 5, "disagree": 0, "too_close_to_tell": 1}, "mean_difference": -0.253, "mean_absolute_difference_as_percent_of_the_mean_size": 6.0, "mean_absolute_difference_in_changes_between_members_as_percent_of_their_mean_size": 9.0}, "HSE06 against r²SCAN": {"on_each_member's_sign": {"agree": 4, "disagree": 0}, "on_each_pair's_order": {"agree": 5, "disagree": 0, "too_close_to_tell": 1}, "mean_difference": -0.0375, "mean_absolute_difference_as_percent_of_the_mean_size": 1.1, "mean_absolute_difference_in_changes_between_members_as_percent_of_their_mean_size": 5.7}}}]}